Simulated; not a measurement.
{"formula": "Cs2TiI2Cl4", "space_group": "I4/mmm", "property": "orbital make-up of the electronic states", "method": {"name": "r²SCAN+rVV10, with Löwdin's projections of the states", "program": "our DFT code", "known_error": "In our tests on 61 crystals, our DFT code and VASP agreed within 0.05 eV on a centre and 1 point on a share nine times in ten, but another choice of orbitals often changes a share by 10 to 60% of itself, and typically moves a centre by 0.1 eV, or by 0.3 for an early metal's d and 0.7 for a metal's p."}, "notes": ["Our DFT code projects the states on free atoms' orbitals, made orthogonal by Löwdin's method, and our own script averages over energy, so counts and shares are approximate.", "A shell's centre is the mean energy of the middle 80% of its filled states, over all its element's atoms, and its marks are the means around their 10% and 90% points. Its count includes its share of the bonds, so a formally empty shell has one too.", "Energies are from the valence-band top, and states are counted down to −17 eV. A shell may have gaps between its marks, so its centre is a mean and needn't be a level. Weight in a distant band can pull a mark far out, and the centre too.", "The shares of the highest filled and the lowest empty state are means over any states that are degenerate with them. Those within 0.3 eV can differ, since a flatter band nearby can outweigh that state.", "The rest of the states lies in shells that aren't named, such as most elements' outer s, or in no orbital, as between the atoms. Most metals' empty p shells aren't projected on, so their neighbours' counts and shares take in part of that weight.", "The empty d shell of Cs isn't projected on, so the other atoms' shares take in part of that weight.", "These states are calculated without spin–orbit coupling, which would split Cs 5p and I 5p.", "The remaining notes are on the crystal's structure and ground state.", "The gap of a halide in r²SCAN+rVV10 is typically 25 to 35% too narrow, by our tests.", "With spin–orbit coupling a gap in r²SCAN+rVV10 is usually too narrow, so it needn't be nearer the real one than the gap without."], "values": {"filled_shells": {"Cs 5p": {"electrons_per_atom": 6.0, "centre_eV": -7.0, "lower_mark_eV": -7.1, "upper_mark_eV": -6.9}, "Ti 3d": {"electrons_per_atom": 2.5, "centre_eV": null, "lower_mark_eV": null, "upper_mark_eV": -1.6}, "I 5p": {"electrons_per_atom": 5.4, "centre_eV": -0.92, "lower_mark_eV": -2.8, "upper_mark_eV": -0.3}, "Cl 3p": {"electrons_per_atom": 5.5, "centre_eV": -2.56, "lower_mark_eV": -3.7, "upper_mark_eV": -1.2}}, "shares_within_0.3_eV_of_the_valence_band_top_percent": {"I 5p": 74, "Cl 3p": 24, "Ti 3d": 1, "the rest": 2}, "shares_within_0.3_eV_of_the_conduction_band_bottom_percent": {"Ti 3d": 82, "Cl 3p": 11, "I 5p": 4, "the rest": 3}, "shares_of_the_highest_filled_state_percent": {"I 5p": 76, "Cl 3p": 23, "the rest": 1}, "shares_of_the_lowest_empty_state_percent": {"Ti 3d": 86, "Cl 3p": 8, "I 5p": 2, "the rest": 4}}, "structure": {"cell": {"a": 7.766, "c": 9.948}, "sites": [["Cs", "4d", 0, 0.5, 0.25], ["Ti", "2a", 0, 0, 0], ["I", "4e", 0, 0, 0.2794], ["Cl", "8h", 0.2132, 0.2132, 0]], "relaxed_in": "r²SCAN+rVV10", "starting_structure": "a calculated one, made by putting other elements into a structure from the Materials Project or the Crystallography Open Database and relaxing it with the learned potential PET-OMat"}, "ground_state": {"method": "r²SCAN+rVV10", "program": "our DFT code", "energy_above_hull_meV_per_atom": 12, "magnetic_order": "none"}, "notes_on_the_results": {"notes": ["Part of Ti 3d lies far down, among the s bands, which pull its lower mark down to −7.5 eV, and can pull its centre too, which comes out at −2.97 eV, so neither is given as a value.", "The highest energy at which Cs 5p holds most of the states is −6.89 eV, and the next band begins 2.50 eV above that.", "The remaining notes are on the crystal's structure and ground state.", "The crystal's relaxation began in space group Fmmm with 9 atoms in the primitive cell, and ended within 0.03 Å of the higher symmetry of space group I4/mmm."]}, "run_times": {"this_property": ["Our DFT code, r²SCAN+rVV10 single point with density of states (9 atoms, 5×5×5 k-mesh, 10×10×10 k-mesh for the density of states): 21 s on 16 vCPUs (AMD EPYC)."]}}